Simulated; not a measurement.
{"formula": "VO2", "space_group": "P-1", "property": "band gap and magnetic moments under pressure", "method": {"name": "r²SCAN+U (U = 1 eV on V), from cells of slightly less and more volume with the shape and atoms relaxed, at 0 K", "program": "dft", "known_error": "In our tests of r²SCAN on nine mostly stiff crystals without moments, the gap's dE/d ln V was on average 1.0 eV from the measured one and its dE/dP 7 meV per GPa, though a soft crystal's error per GPa can be many times that, and those tests say nothing of a magnet's slopes."}, "notes": ["The remaining notes are on the crystal's structure and ground state.", "In our tests on oxides, the gap in r²SCAN with a U missed measured ones by 0.5 eV on average, and was about as often too wide as too narrow.", "r²SCAN+U can choose the wrong magnetic order, or give one to a crystal that really has none."], "caution": "Some of these results are doubtful; see the notes after them.", "values": {"gap_slope_with_pressure_meV_per_GPa": 1.8, "gap_slope_with_log_volume_eV": -0.16, "least_direct_gap_slope_with_log_volume_eV": 0.48, "log_moment_slope_with_log_volume": 0.16, "hydrostatic_bulk_modulus_GPa": 88.0}, "measured": ["Measured on VO2 (monoclinic M1, P21/c): bulk modulus 194 GPa (single crystal, 300 K, single-crystal XRD equation of state)."], "structure": {"cell": {"a": 4.871, "b": 5.202, "c": 5.893, "alpha": 90.4, "beta": 72.68, "gamma": 81.96}, "sites": [["V", "2i", 0.0187, 0.2447, 0.3624], ["V", "2i", 0.36, 0.1929, 0.7783], ["O", "2i", 0.2098, 0.3853, 0.5842], ["O", "2i", 0.2324, 0.9114, 0.7907], ["O", "2i", 0.2593, 0.8814, 0.3419], ["O", "2i", 0.2585, 0.3275, 0.0594]], "relaxed_in": "r²SCAN+U (U = 1 eV on V)", "starting_structure": "a calculated one from the Alexandria database"}, "ground_state": {"method": "r²SCAN+U", "program": "dft", "energy_above_hull_meV_per_atom": 30, "band_gap_eV": 1.17, "magnetic_order": "antiferromagnetic"}, "notes_on_the_results": {"notes": ["With 2% less and more volume (steps of 0.02 in ln V), and the shape and atoms relaxed, in the same magnetic order, the pressure changes by +1.82 and −1.70 GPa, which is a bulk modulus of 88.0 GPa. Each 1% of volume changes a by 0.26%, b by 0.49% and c by 0.38%, and the angles too.", "The r²SCAN+U gap changes by +5 meV when squeezed and by −1 meV when stretched, so dE/d ln V is −0.16 eV and dE/dP is 1.8 meV per GPa. The two sides differ, so that slope is rough.", "The least direct gap changes by −8 meV when squeezed and by +11 meV when stretched, so its dE/d ln V is 0.48 eV and its dE/dP is −5.5 meV per GPa.", "The integral of the spin density's size, which is 0.36 μB per atom, changes by −0.32% when squeezed and by +0.30% when stretched, so d ln m/d ln V is 0.16.", "A slope of under 1 eV in the volume is within the method's error, so even its sign is unsure.", "The remaining notes are on the crystal's structure and ground state.", "The crystal lies 30 meV per atom above another structure of this formula, one from our own calculations in space group P2_1/c.", "Another structure of this formula, a measured one (COD 3000344) in space group P2_1/c, lies 21 meV per atom below the crystal."]}, "run_times": {"this_property": ["r²SCAN+U relaxation in a fixed cell, 11 runs (24 atoms, 160 k-points, spin-polarised): from 45 s (1 step) to 2.5 min (6 steps) on 16 vCPUs (AMD EPYC), summing to 20 min.", "r²SCAN+U single point with band energies, 3 runs (24 atoms, 160 k-points, spin-polarised): from 28 s (bands at 61 k-points) to 36 s (bands at 60 k-points) on 16 vCPUs (AMD EPYC), summing to 98 s.", "Together these used 5.8 vCPU-hours."]}}